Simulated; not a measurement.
{"material": "amorphous Ga₂Sn₂O₇ on 4H-SiC", "family": "amorphous insulators on GaN and silicon carbide", "design": {"channel": "4H-SiC", "host": "Sn", "guest": "Ga", "share": 0.5, "nitrogen": 0}, "what": "one periodic stack of amorphous Ga₂Sn₂O₇ and 4H-SiC(0001), with two interfaces", "formula": "Ga20Sn20C120H24O82Si120", "method": "Quenched from the melt with the learned potential PET-MAD, and partly relaxed in r²SCAN with the channel's inner planes held. The barriers use this stack's line-up, HSE06 edges for the channel, and dielectric-dependent PBE0 edges for the vibrating glass. The channel is two mirrored halves, whose backs are capped with hydrogen and face each other across a gap.", "check_against_measurements": {"summary": "Barriers for holes were compared with 18 photoemission values from three groups, mostly of simple oxides on GaN. A change of insulator within one group's values was 0.63 eV off, against 1.03 eV for predicting no change, but among the metal oxides alone it was hardly better than predicting no change. Barriers for electrons failed the same check (1.6 eV off, no better than no change), and oxynitrides, the interface's own dipole and the other properties are unchecked.", "properties": {"barrier for holes": {"bar": "missed, with an error in a change of 0.63 eV, where 0.5 was allowed and predicting no change gives 1.03", "least_change_taken_as_resolved": "0.65 eV"}}, "failed": {"barrier for electrons": "an error in a change of 1.63 eV, against a bar of 0.50 and 1.60 for predicting no change"}}, "known_limit": "Against 12 measured cases on GaN and SiC, ten of this method's conduction edges were within about 0.8 eV, as often high as low. MgO's was about 3 eV too low, and that of an oxide of Al and Ti 1.5 eV too high. So a change in the barrier for electrons between insulators was no better than predicting none.", "caveats": ["By our own rule, a cell is partly crystallised if its cations' strongest Bragg peak is over half a perfect crystal's. Glassy ones have 0.15 to 0.4 of it, and some lie between.", "The hybrid's gaps of these glasses can miss those of real films by about 2 eV either way. Silica's is 9.9 eV against a measured 8.9 (Afanas'ev and Stesmans, 2000), and MgO's barriers on GaN are 2.3 eV for holes and 0.1 for electrons, against a measured 1.2 and 2.8 (Supardan and colleagues, 2019)."], "quench_ps": 14.1, "partly_crystallised": false, "strongest_bragg_peak_of_the_cations": 0.368, "barriers_ev": {"electrons": -1.928, "holes": 2.167}, "r2scan_gap_at_one_k_point_ev": 0.971, "largest_force_left_ev_angstrom": 0.117, "structure_from_learned_potential": {"lattice_angstrom": [[9.228, 5.328, 0.0], [-9.228, 5.328, 0.0], [0.0, 0.0, 45.546]], "sites_fractional": [["Si", 0.9992, 0.5022, 0.6003], ["Si", 0.1623, 0.8347, 0.6013], ["Si", 0.9961, 0.9982, 0.603], ["Si", 0.1669, 0.3361, 0.6012], ["Si", 0.3305, 0.6687, 0.6008], ["Si", 0.3349, 0.1667, 0.6028], ["Si", 0.4965, 0.5009, 0.6028], ["Si", 0.6625, 0.8379, 0.6034], ["Si", 0.4919, 0.9952, 0.6006], ["Si", 0.6633, 0.3342, 0.6022], ["Si", 0.8289, 0.6661, 0.6025], ["Si", 0.8338, 0.1689, 0.6014], ["C", 0.1646, 0.6688, 0.5873], ["C", 0.3285, 0.9995, 0.587], ["C", 0.1656, 0.1668, 0.5894], ["C", 0.3321, 0.5021, 0.5877], ["C", 0.4969, 0.8326, 0.5872], ["C", 0.4991, 0.3356, 0.5881], ["C", 0.6642, 0.6689, 0.5893], ["C", 0.8317, 0.0008, 0.5883], ["C", 0.663, 0.1665, 0.5887], ["C", 0.8302, 0.5, 0.5884], ["C", 0.995, 0.8321, 0.5881], ["C", 0.0004, 0.336, 0.5872], ["Si", 0.1666, 0.6673, 0.5462], ["Si", 0.3323, 0.9999, 0.5463], ["Si", 0.1664, 0.1664, 0.5472], ["Si", 0.3334, 0.5004, 0.5465], ["Si", 0.4998, 0.8331, 0.5463], ["Si", 0.4998, 0.3337, 0.5468], ["Si", 0.6663, 0.6674, 0.5473], ["Si", 0.8329, 0.9997, 0.5469], ["Si", 0.6658, 0.1667, 0.5468], ["Si", 0.8323, 0.4999, 0.5466], ["Si", 0.9988, 0.8332, 0.5467], ["Si", 0.0003, 0.3337, 0.5462], ["C", 0.1667, 0.5, 0.5327], ["C", 0.3333, 0.8333, 0.5327], ["C", 0.1667, 1.0, 0.5327], ["C", 0.3333, 0.3333, 0.5327], ["C", 0.5, 0.6667, 0.5327], ["C", 0.5, 0.1667, 0.5327], ["C", 0.6667, 0.5, 0.5327], ["C", 0.8333, 0.8333, 0.5327], ["C", 0.6667, 1.0, 0.5327], ["C", 0.8333, 0.3333, 0.5327], ["C", 0.0, 0.6667, 0.5327], ["C", 0.0, 0.1667, 0.5327], ["Si", 0.1667, 0.5, 0.4911], ["Si", 0.3333, 0.8333, 0.4911], ["Si", 0.1667, 1.0, 0.4911], ["Si", 0.3333, 0.3333, 0.4911], ["Si", 0.5, 0.6667, 0.4911], ["Si", 0.5, 0.1667, 0.4911], ["Si", 0.6667, 0.5, 0.4911], ["Si", 0.8333, 0.8333, 0.4911], ["Si", 0.6667, 1.0, 0.4911], ["Si", 0.8333, 0.3333, 0.4911], ["Si", 0.0, 0.6667, 0.4911], ["Si", 0.0, 0.1667, 0.4911], ["C", 0.1667, 0.6667, 0.4773], ["C", 0.3333, 0.0, 0.4773], ["C", 0.1667, 0.1667, 0.4773], ["C", 0.3333, 0.5, 0.4773], ["C", 0.5, 0.8333, 0.4773], ["C", 0.5, 0.3333, 0.4773], ["C", 0.6667, 0.6667, 0.4773], ["C", 0.8333, 0.0, 0.4773], ["C", 0.6667, 0.1667, 0.4773], ["C", 0.8333, 0.5, 0.4773], ["C", 0.0, 0.8333, 0.4773], ["C", 0.0, 0.3333, 0.4773], ["Si", 0.1667, 0.6667, 0.4358], ["Si", 0.3333, 0.0, 0.4358], ["Si", 0.1667, 0.1667, 0.4358], ["Si", 0.3333, 0.5, 0.4358], ["Si", 0.5, 0.8333, 0.4358], ["Si", 0.5, 0.3333, 0.4358], ["Si", 0.6667, 0.6667, 0.4358], ["Si", 0.8333, 0.0, 0.4358], ["Si", 0.6667, 0.1667, 0.4358], ["Si", 0.8333, 0.5, 0.4358], ["Si", 0.0, 0.8333, 0.4358], ["Si", 0.0, 0.3333, 0.4358], ["C", 1.0, 0.5, 0.4221], ["C", 0.1667, 0.8333, 0.4221], ["C", 0.0, 0.0, 0.4221], ["C", 0.1667, 0.3333, 0.4221], ["C", 0.3333, 0.6667, 0.4221], ["C", 0.3333, 0.1667, 0.4221], ["C", 0.5, 0.5, 0.4221], ["C", 0.6667, 0.8333, 0.4221], ["C", 0.5, 1.0, 0.4221], ["C", 0.6667, 0.3333, 0.4221], ["C", 0.8333, 0.6667, 0.4221], ["C", 0.8333, 0.1667, 0.4221], ["Si", 1.0, 0.5, 0.3806], ["Si", 0.1667, 0.8333, 0.3806], ["Si", 0.0, 0.0, 0.3806], ["Si", 0.1667, 0.3333, 0.3806], ["Si", 0.3333, 0.6667, 0.3806], ["Si", 0.3333, 0.1667, 0.3806], ["Si", 0.5, 0.5, 0.3806], ["Si", 0.6667, 0.8333, 0.3806], ["Si", 0.5, 1.0, 0.3806], ["Si", 0.6667, 0.3333, 0.3806], ["Si", 0.8333, 0.6667, 0.3806], ["Si", 0.8333, 0.1667, 0.3806], ["C", 0.1667, 0.6667, 0.3667], ["C", 0.3333, 0.0, 0.3667], ["C", 0.1667, 0.1667, 0.3667], ["C", 0.3333, 0.5, 0.3667], ["C", 0.5, 0.8333, 0.3667], ["C", 0.5, 0.3333, 0.3667], ["C", 0.6667, 0.6667, 0.3667], ["C", 0.8333, 0.0, 0.3667], ["C", 0.6667, 0.1667, 0.3667], ["C", 0.8333, 0.5, 0.3667], ["C", 0.0, 0.8333, 0.3667], ["C", 0.0, 0.3333, 0.3667], ["H", 0.1667, 0.6667, 0.3432], ["H", 0.3333, 0.0, 0.3432], ["H", 0.1667, 0.1667, 0.3432], ["H", 0.3333, 0.5, 0.3432], ["H", 0.5, 0.8333, 0.3432], ["H", 0.5, 0.3333, 0.3432], ["H", 0.6667, 0.6667, 0.3432], ["H", 0.8333, 0.0, 0.3432], ["H", 0.6667, 0.1667, 0.3432], ["H", 0.8333, 0.5, 0.3432], ["H", 0.0, 0.8333, 0.3432], ["H", 0.0, 0.3333, 0.3432], ["Si", 0.0017, 0.5014, 0.0003], ["Si", 0.1638, 0.8303, 0.9989], ["Si", 0.9984, 0.0015, 0.9986], ["Si", 0.1686, 0.3339, 0.9996], ["Si", 0.3345, 0.6679, 0.9997], ["Si", 0.3334, 0.1661, 0.0001], ["Si", 0.5004, 0.4999, 1.0], ["Si", 0.6671, 0.8356, 0.9998], ["Si", 0.499, 0.9987, 0.9998], ["Si", 0.6665, 0.3331, 0.0008], ["Si", 0.8341, 0.6679, 0.9992], ["Si", 0.836, 0.171, 0.9986], ["C", 0.1674, 0.6676, 0.0139], ["C", 0.3315, 0.9981, 0.0131], ["C", 0.1671, 0.1664, 0.0135], ["C", 0.3347, 0.5012, 0.0136], ["C", 0.5001, 0.8345, 0.014], ["C", 0.4999, 0.3328, 0.0142], ["C", 0.6673, 0.6672, 0.0133], ["C", 0.8338, 0.003, 0.0133], ["C", 0.6659, 0.166, 0.0133], ["C", 0.8329, 0.5004, 0.0138], ["C", 0.9998, 0.834, 0.0129], ["C", 0.0024, 0.3349, 0.0137], ["Si", 0.1669, 0.6669, 0.0551], ["Si", 0.3327, 0.9994, 0.0549], ["Si", 0.1665, 0.1665, 0.0549], ["Si", 0.3335, 0.5003, 0.055], ["Si", 0.5001, 0.8337, 0.0551], ["Si", 0.5, 0.3333, 0.0554], ["Si", 0.6669, 0.6667, 0.0549], ["Si", 0.8337, 0.0009, 0.0547], ["Si", 0.6665, 0.1662, 0.055], ["Si", 0.8331, 0.5001, 0.0552], ["Si", 1.0, 0.8335, 0.0547], ["Si", 0.0005, 0.3334, 0.0549], ["C", 0.1667, 0.5, 0.069], ["C", 0.3333, 0.8333, 0.069], ["C", 0.1667, 1.0, 0.069], ["C", 0.3333, 0.3333, 0.069], ["C", 0.5, 0.6667, 0.069], ["C", 0.5, 0.1667, 0.069], ["C", 0.6667, 0.5, 0.069], ["C", 0.8333, 0.8333, 0.069], ["C", 0.6667, 1.0, 0.069], ["C", 0.8333, 0.3333, 0.069], ["C", 0.0, 0.6667, 0.069], ["C", 0.0, 0.1667, 0.069], ["Si", 0.1667, 0.5, 0.1106], ["Si", 0.3333, 0.8333, 0.1106], ["Si", 0.1667, 1.0, 0.1106], ["Si", 0.3333, 0.3333, 0.1106], ["Si", 0.5, 0.6667, 0.1106], ["Si", 0.5, 0.1667, 0.1106], ["Si", 0.6667, 0.5, 0.1106], ["Si", 0.8333, 0.8333, 0.1106], ["Si", 0.6667, 1.0, 0.1106], ["Si", 0.8333, 0.3333, 0.1106], ["Si", 0.0, 0.6667, 0.1106], ["Si", 0.0, 0.1667, 0.1106], ["C", 0.1667, 0.6667, 0.1244], ["C", 0.3333, 0.0, 0.1244], ["C", 0.1667, 0.1667, 0.1244], ["C", 0.3333, 0.5, 0.1244], ["C", 0.5, 0.8333, 0.1244], ["C", 0.5, 0.3333, 0.1244], ["C", 0.6667, 0.6667, 0.1244], ["C", 0.8333, 0.0, 0.1244], ["C", 0.6667, 0.1667, 0.1244], ["C", 0.8333, 0.5, 0.1244], ["C", 0.0, 0.8333, 0.1244], ["C", 0.0, 0.3333, 0.1244], ["Si", 0.1667, 0.6667, 0.1659], ["Si", 0.3333, 0.0, 0.1659], ["Si", 0.1667, 0.1667, 0.1659], ["Si", 0.3333, 0.5, 0.1659], ["Si", 0.5, 0.8333, 0.1659], ["Si", 0.5, 0.3333, 0.1659], ["Si", 0.6667, 0.6667, 0.1659], ["Si", 0.8333, 0.0, 0.1659], ["Si", 0.6667, 0.1667, 0.1659], ["Si", 0.8333, 0.5, 0.1659], ["Si", 0.0, 0.8333, 0.1659], ["Si", 0.0, 0.3333, 0.1659], ["C", 1.0, 0.5, 0.1795], ["C", 0.1667, 0.8333, 0.1795], ["C", 0.0, 0.0, 0.1795], ["C", 0.1667, 0.3333, 0.1795], ["C", 0.3333, 0.6667, 0.1795], ["C", 0.3333, 0.1667, 0.1795], ["C", 0.5, 0.5, 0.1795], ["C", 0.6667, 0.8333, 0.1795], ["C", 0.5, 1.0, 0.1795], ["C", 0.6667, 0.3333, 0.1795], ["C", 0.8333, 0.6667, 0.1795], ["C", 0.8333, 0.1667, 0.1795], ["Si", 1.0, 0.5, 0.2211], ["Si", 0.1667, 0.8333, 0.2211], ["Si", 0.0, 0.0, 0.2211], ["Si", 0.1667, 0.3333, 0.2211], ["Si", 0.3333, 0.6667, 0.2211], ["Si", 0.3333, 0.1667, 0.2211], ["Si", 0.5, 0.5, 0.2211], ["Si", 0.6667, 0.8333, 0.2211], ["Si", 0.5, 1.0, 0.2211], ["Si", 0.6667, 0.3333, 0.2211], ["Si", 0.8333, 0.6667, 0.2211], ["Si", 0.8333, 0.1667, 0.2211], ["C", 0.1667, 0.6667, 0.235], ["C", 0.3333, 0.0, 0.235], ["C", 0.1667, 0.1667, 0.235], ["C", 0.3333, 0.5, 0.235], ["C", 0.5, 0.8333, 0.235], ["C", 0.5, 0.3333, 0.235], ["C", 0.6667, 0.6667, 0.235], ["C", 0.8333, 0.0, 0.235], ["C", 0.6667, 0.1667, 0.235], ["C", 0.8333, 0.5, 0.235], ["C", 0.0, 0.8333, 0.235], ["C", 0.0, 0.3333, 0.235], ["H", 0.1667, 0.6667, 0.2585], ["H", 0.3333, 0.0, 0.2585], ["H", 0.1667, 0.1667, 0.2585], ["H", 0.3333, 0.5, 0.2585], ["H", 0.5, 0.8333, 0.2585], ["H", 0.5, 0.3333, 0.2585], ["H", 0.6667, 0.6667, 0.2585], ["H", 0.8333, 0.0, 0.2585], ["H", 0.6667, 0.1667, 0.2585], ["H", 0.8333, 0.5, 0.2585], ["H", 0.0, 0.8333, 0.2585], ["H", 0.0, 0.3333, 0.2585], ["Ga", 0.6876, 0.4762, 0.8338], ["Sn", 0.8756, 0.279, 0.8282], ["O", 0.6246, 0.0989, 0.6761], ["O", 0.1671, 0.511, 0.6825], ["Ga", 0.6434, 0.8076, 0.9269], ["Sn", 0.1146, 0.1674, 0.7174], ["O", 0.6592, 0.4364, 0.7041], ["O", 0.2541, 0.3907, 0.8494], ["O", 0.3749, 0.1291, 0.8601], ["Sn", 0.9222, 0.2043, 0.7683], ["O", 0.6508, 0.6466, 0.9154], ["Sn", 0.1619, 0.4684, 0.8821], ["O", 0.5745, 0.0034, 0.8614], ["O", 0.8799, 0.1729, 0.8621], ["O", 0.1476, 0.6714, 0.9127], ["O", 0.1099, 0.3284, 0.7436], ["O", 0.9313, 0.3897, 0.788], ["O", 0.3417, 0.6754, 0.9642], ["Sn", 0.1743, 0.6914, 0.6655], ["O", 0.5652, 0.5174, 0.808], ["Ga", 0.7468, 0.3865, 0.7367], ["O", 0.585, 0.8564, 0.7641], ["O", 0.0174, 0.3401, 0.9104], ["O", 0.9626, 0.1778, 0.6914], ["O", 0.2791, 0.511, 0.793], ["O", 0.4771, 0.791, 0.8159], ["O", 0.9085, 0.5618, 0.7434], ["O", 0.3232, 0.6694, 0.6373], ["O", 0.9925, 0.9875, 0.6386], ["Ga", 0.7391, 0.0879, 0.8884], ["O", 0.1728, 0.3526, 0.6376], ["O", 0.4394, 0.0356, 0.801], ["O", 0.8273, 0.6592, 0.6393], ["O", 0.877, 0.6301, 0.828], ["O", 0.3351, 0.4735, 0.9059], ["Ga", 0.4648, 0.8068, 0.8678], ["O", 0.6659, 0.3321, 0.9638], ["O", 0.023, 0.2214, 0.8077], ["O", 0.5266, 0.6724, 0.8609], ["O", 0.3485, 0.9902, 0.914], ["Sn", 0.8756, 0.3536, 0.936], ["O", 0.0751, 0.043, 0.8517], ["O", 0.7826, 0.2304, 0.7394], ["Ga", 0.1092, 0.6638, 0.84], ["O", 0.9242, 0.0387, 0.745], ["O", 0.354, 0.1644, 0.6377], ["Sn", 0.7376, 0.8391, 0.7316], ["O", 0.1745, 0.3329, 0.9639], ["O", 0.2846, 0.1746, 0.74], ["O", 0.9974, 0.004, 0.9636], ["O", 0.018, 0.8613, 0.9093], ["Sn", 0.3137, 0.3241, 0.9371], ["Ga", 0.51, 0.1174, 0.8387], ["Ga", 0.5159, 0.5307, 0.8875], ["O", 0.0012, 0.5096, 0.9647], ["O", 0.9902, 0.6736, 0.6831], ["Ga", 0.4485, 0.3285, 0.7177], ["O", 0.783, 0.8495, 0.8215], ["O", 0.4873, 0.4987, 0.6383], ["O", 0.1597, 0.8185, 0.9625], ["O", 0.3235, 0.9584, 0.7514], ["Sn", 0.7949, 0.4965, 0.6698], ["O", 0.8572, 0.3609, 0.6865], ["O", 0.2984, 0.3344, 0.6938], ["Ga", 0.1704, 0.2127, 0.8271], ["O", 0.1704, 0.1494, 0.9108], ["O", 0.801, 0.9719, 0.9093], ["Sn", 0.2056, 0.0058, 0.8841], ["O", 0.6535, 0.8501, 0.6385], ["O", 0.6869, 0.2959, 0.8312], ["O", 0.1199, 0.9886, 0.6988], ["O", 0.4458, 0.4895, 0.7408], ["O", 0.6602, 0.3371, 0.6392], ["O", 0.0161, 0.4696, 0.8502], ["Sn", 0.0005, 0.3346, 0.6619], ["Ga", 0.2862, 0.4928, 0.7537], ["O", 0.8339, 0.6648, 0.963], ["Sn", 0.414, 0.5634, 0.825], ["Ga", 0.2952, 0.9928, 0.7119], ["Sn", 0.3504, 0.506, 0.6671], ["O", 0.3442, 0.1723, 0.9636], ["O", 0.4692, 0.9794, 0.6359], ["Ga", 0.9829, 0.008, 0.9246], ["O", 0.0023, 0.5072, 0.6368], ["O", 0.5832, 0.4423, 0.8656], ["Ga", 0.6729, 0.9056, 0.8019], ["O", 0.1119, 0.8251, 0.8549], ["O", 0.4714, 0.6863, 0.6886], ["Sn", 0.3214, 0.8062, 0.9362], ["O", 0.2533, 0.6561, 0.7496], ["O", 0.4867, 0.996, 0.9629], ["O", 0.169, 0.7262, 0.8006], ["O", 0.666, 0.8412, 0.965], ["Sn", 0.5402, 0.8813, 0.6709], ["O", 0.4376, 0.1666, 0.6968], ["O", 0.7521, 0.1039, 0.7981], ["Sn", 0.5074, 0.1639, 0.9358], ["Ga", 0.5913, 0.5246, 0.7677], ["Sn", 0.3884, 0.8423, 0.7783], ["Ga", 0.7724, 0.1522, 0.7026], ["Sn", 0.9419, 0.8383, 0.8377], ["O", 0.8504, 0.1844, 0.6363], ["Ga", 0.3601, 0.129, 0.7755], ["O", 0.6755, 0.9497, 0.7073], ["O", 0.2983, 0.2116, 0.8016], ["O", 0.1464, 0.8246, 0.6372], ["Sn", 0.9668, 0.8477, 0.6696], ["O", 0.5736, 0.3413, 0.7569], ["O", 0.4878, 0.8174, 0.9099], ["Ga", 0.4975, 0.1528, 0.6589], ["O", 0.3262, 0.8596, 0.6884], ["O", 0.5013, 0.3395, 0.92], ["O", 0.6901, 0.1952, 0.9138], ["O", 0.8391, 0.1886, 0.9633], ["Ga", 0.674, 0.5135, 0.9397], ["O", 0.8012, 0.7801, 0.6956], ["O", 0.7389, 0.7039, 0.7599], ["O", 0.8366, 0.5134, 0.92], ["Ga", 0.9997, 0.6948, 0.9322], ["O", 0.2736, 0.6673, 0.8595], ["O", 0.5015, 0.4887, 0.9639], ["Sn", 0.0579, 0.581, 0.7696]]}, "structure_after_r2scan": {"lattice_angstrom": [[9.228, 5.328, 0.0], [-9.228, 5.328, 0.0], [0.0, 0.0, 45.546]], "sites_fractional": [["Si", 0.9994, 0.5015, 0.6003], ["Si", 0.1642, 0.8353, 0.6014], ["Si", 0.9987, 0.9991, 0.6031], ["Si", 0.169, 0.3356, 0.6014], ["Si", 0.332, 0.6682, 0.6008], ["Si", 0.3375, 0.1668, 0.6033], ["Si", 0.4982, 0.5005, 0.6027], ["Si", 0.6645, 0.8376, 0.6033], ["Si", 0.4942, 0.9952, 0.6009], ["Si", 0.6644, 0.3329, 0.6017], ["Si", 0.831, 0.6673, 0.602], ["Si", 0.8355, 0.1686, 0.6018], ["C", 0.1654, 0.6685, 0.5878], ["C", 0.3306, 0.9994, 0.5875], ["C", 0.1679, 0.167, 0.5897], ["C", 0.3335, 0.5017, 0.5879], ["C", 0.4983, 0.8324, 0.5874], ["C", 0.5003, 0.3353, 0.5882], ["C", 0.6654, 0.6688, 0.5894], ["C", 0.8335, 0.001, 0.5886], ["C", 0.6649, 0.1656, 0.5888], ["C", 0.8314, 0.5001, 0.5884], ["C", 0.9974, 0.8331, 0.5882], ["C", 0.0017, 0.3358, 0.5877], ["Si", 0.1667, 0.6672, 0.5462], ["Si", 0.3325, 0.9999, 0.5464], ["Si", 0.167, 0.1664, 0.5472], ["Si", 0.3336, 0.5003, 0.5464], ["Si", 0.4999, 0.833, 0.5463], ["Si", 0.4999, 0.3336, 0.5468], ["Si", 0.6664, 0.6673, 0.5471], ["Si", 0.8333, 0.9998, 0.547], ["Si", 0.666, 0.1662, 0.5468], ["Si", 0.8325, 0.4999, 0.5464], ["Si", 0.9993, 0.8335, 0.5466], ["Si", 0.0005, 0.3336, 0.5463], ["C", 0.1667, 0.5, 0.5327], ["C", 0.3333, 0.8333, 0.5327], ["C", 0.1667, 1.0, 0.5327], ["C", 0.3333, 0.3333, 0.5327], ["C", 0.5, 0.6667, 0.5327], ["C", 0.5, 0.1667, 0.5327], ["C", 0.6667, 0.5, 0.5327], ["C", 0.8333, 0.8333, 0.5327], ["C", 0.6667, 1.0, 0.5327], ["C", 0.8333, 0.3333, 0.5327], ["C", 0.0, 0.6667, 0.5327], ["C", 0.0, 0.1667, 0.5327], ["Si", 0.1667, 0.5, 0.4911], ["Si", 0.3333, 0.8333, 0.4911], ["Si", 0.1667, 1.0, 0.4911], ["Si", 0.3333, 0.3333, 0.4911], ["Si", 0.5, 0.6667, 0.4911], ["Si", 0.5, 0.1667, 0.4911], ["Si", 0.6667, 0.5, 0.4911], ["Si", 0.8333, 0.8333, 0.4911], ["Si", 0.6667, 1.0, 0.4911], ["Si", 0.8333, 0.3333, 0.4911], ["Si", 0.0, 0.6667, 0.4911], ["Si", 0.0, 0.1667, 0.4911], ["C", 0.1667, 0.6667, 0.4773], ["C", 0.3333, 0.0, 0.4773], ["C", 0.1667, 0.1667, 0.4773], ["C", 0.3333, 0.5, 0.4773], ["C", 0.5, 0.8333, 0.4773], ["C", 0.5, 0.3333, 0.4773], ["C", 0.6667, 0.6667, 0.4773], ["C", 0.8333, 0.0, 0.4773], ["C", 0.6667, 0.1667, 0.4773], ["C", 0.8333, 0.5, 0.4773], ["C", 0.0, 0.8333, 0.4773], ["C", 0.0, 0.3333, 0.4773], ["Si", 0.1667, 0.6667, 0.4358], ["Si", 0.3333, 0.0, 0.4358], ["Si", 0.1667, 0.1667, 0.4358], ["Si", 0.3333, 0.5, 0.4358], ["Si", 0.5, 0.8333, 0.4358], ["Si", 0.5, 0.3333, 0.4358], ["Si", 0.6667, 0.6667, 0.4358], ["Si", 0.8333, 0.0, 0.4358], ["Si", 0.6667, 0.1667, 0.4358], ["Si", 0.8333, 0.5, 0.4358], ["Si", 0.0, 0.8333, 0.4358], ["Si", 0.0, 0.3333, 0.4358], ["C", 1.0, 0.5, 0.4221], ["C", 0.1667, 0.8333, 0.4221], ["C", 0.0, 0.0, 0.4221], ["C", 0.1667, 0.3333, 0.4221], ["C", 0.3333, 0.6667, 0.4221], ["C", 0.3333, 0.1667, 0.4221], ["C", 0.5, 0.5, 0.4221], ["C", 0.6667, 0.8333, 0.4221], ["C", 0.5, 1.0, 0.4221], ["C", 0.6667, 0.3333, 0.4221], ["C", 0.8333, 0.6667, 0.4221], ["C", 0.8333, 0.1667, 0.4221], ["Si", 1.0, 0.5, 0.3806], ["Si", 0.1667, 0.8333, 0.3806], ["Si", 0.0, 0.0, 0.3806], ["Si", 0.1667, 0.3333, 0.3806], ["Si", 0.3333, 0.6667, 0.3806], ["Si", 0.3333, 0.1667, 0.3806], ["Si", 0.5, 0.5, 0.3806], ["Si", 0.6667, 0.8333, 0.3806], ["Si", 0.5, 1.0, 0.3806], ["Si", 0.6667, 0.3333, 0.3806], ["Si", 0.8333, 0.6667, 0.3806], ["Si", 0.8333, 0.1667, 0.3806], ["C", 0.1667, 0.6667, 0.3667], ["C", 0.3333, 0.0, 0.3667], ["C", 0.1667, 0.1667, 0.3667], ["C", 0.3333, 0.5, 0.3667], ["C", 0.5, 0.8333, 0.3667], ["C", 0.5, 0.3333, 0.3667], ["C", 0.6667, 0.6667, 0.3667], ["C", 0.8333, 0.0, 0.3667], ["C", 0.6667, 0.1667, 0.3667], ["C", 0.8333, 0.5, 0.3667], ["C", 0.0, 0.8333, 0.3667], ["C", 0.0, 0.3333, 0.3667], ["H", 0.1667, 0.6667, 0.3432], ["H", 0.3333, 0.0, 0.3432], ["H", 0.1667, 0.1667, 0.3432], ["H", 0.3333, 0.5, 0.3432], ["H", 0.5, 0.8333, 0.3432], ["H", 0.5, 0.3333, 0.3432], ["H", 0.6667, 0.6667, 0.3432], ["H", 0.8333, 0.0, 0.3432], ["H", 0.6667, 0.1667, 0.3432], ["H", 0.8333, 0.5, 0.3432], ["H", 0.0, 0.8333, 0.3432], ["H", 0.0, 0.3333, 0.3432], ["Si", 0.0015, 0.4998, 0.0005], ["Si", 0.1644, 0.8284, 0.9988], ["Si", 0.9987, 0.9993, 0.9989], ["Si", 0.1685, 0.3322, 0.9997], ["Si", 0.3347, 0.6659, 0.9999], ["Si", 0.3339, 0.1644, 0.0004], ["Si", 0.5008, 0.4984, 0.9999], ["Si", 0.6669, 0.8326, 0.9995], ["Si", 0.4993, 0.9967, 1.0], ["Si", 0.6664, 0.3313, 0.0011], ["Si", 0.834, 0.666, 0.9995], ["Si", 0.8356, 0.1685, 0.9989], ["C", 0.1675, 0.6659, 0.0138], ["C", 0.3318, 0.9966, 0.0129], ["C", 0.1673, 0.1647, 0.0133], ["C", 0.3349, 0.4994, 0.0134], ["C", 0.5007, 0.8328, 0.0137], ["C", 0.5002, 0.3316, 0.0141], ["C", 0.6673, 0.6655, 0.0132], ["C", 0.8335, 0.0006, 0.013], ["C", 0.666, 0.1645, 0.0133], ["C", 0.833, 0.4988, 0.0137], ["C", 0.0003, 0.8323, 0.0127], ["C", 0.0022, 0.3334, 0.0135], ["Si", 0.1668, 0.6666, 0.0551], ["Si", 0.3325, 0.9989, 0.0549], ["Si", 0.1666, 0.1661, 0.055], ["Si", 0.3336, 0.5, 0.055], ["Si", 0.5002, 0.8335, 0.0551], ["Si", 0.5, 0.3331, 0.0554], ["Si", 0.6668, 0.6663, 0.0549], ["Si", 0.8334, 0.0004, 0.0547], ["Si", 0.6664, 0.1658, 0.0551], ["Si", 0.833, 0.4998, 0.0552], ["Si", 0.0, 0.833, 0.0547], ["Si", 0.0006, 0.3332, 0.055], ["C", 0.1667, 0.5, 0.069], ["C", 0.3333, 0.8333, 0.069], ["C", 0.1667, 1.0, 0.069], ["C", 0.3333, 0.3333, 0.069], ["C", 0.5, 0.6667, 0.069], ["C", 0.5, 0.1667, 0.069], ["C", 0.6667, 0.5, 0.069], ["C", 0.8333, 0.8333, 0.069], ["C", 0.6667, 1.0, 0.069], ["C", 0.8333, 0.3333, 0.069], ["C", 0.0, 0.6667, 0.069], ["C", 0.0, 0.1667, 0.069], ["Si", 0.1667, 0.5, 0.1106], ["Si", 0.3333, 0.8333, 0.1106], ["Si", 0.1667, 1.0, 0.1106], ["Si", 0.3333, 0.3333, 0.1106], ["Si", 0.5, 0.6667, 0.1106], ["Si", 0.5, 0.1667, 0.1106], ["Si", 0.6667, 0.5, 0.1106], ["Si", 0.8333, 0.8333, 0.1106], ["Si", 0.6667, 1.0, 0.1106], ["Si", 0.8333, 0.3333, 0.1106], ["Si", 0.0, 0.6667, 0.1106], ["Si", 0.0, 0.1667, 0.1106], ["C", 0.1667, 0.6667, 0.1244], ["C", 0.3333, 0.0, 0.1244], ["C", 0.1667, 0.1667, 0.1244], ["C", 0.3333, 0.5, 0.1244], ["C", 0.5, 0.8333, 0.1244], ["C", 0.5, 0.3333, 0.1244], ["C", 0.6667, 0.6667, 0.1244], ["C", 0.8333, 0.0, 0.1244], ["C", 0.6667, 0.1667, 0.1244], ["C", 0.8333, 0.5, 0.1244], ["C", 0.0, 0.8333, 0.1244], ["C", 0.0, 0.3333, 0.1244], ["Si", 0.1667, 0.6667, 0.1659], ["Si", 0.3333, 0.0, 0.1659], ["Si", 0.1667, 0.1667, 0.1659], ["Si", 0.3333, 0.5, 0.1659], ["Si", 0.5, 0.8333, 0.1659], ["Si", 0.5, 0.3333, 0.1659], ["Si", 0.6667, 0.6667, 0.1659], ["Si", 0.8333, 0.0, 0.1659], ["Si", 0.6667, 0.1667, 0.1659], ["Si", 0.8333, 0.5, 0.1659], ["Si", 0.0, 0.8333, 0.1659], ["Si", 0.0, 0.3333, 0.1659], ["C", 1.0, 0.5, 0.1795], ["C", 0.1667, 0.8333, 0.1795], ["C", 0.0, 0.0, 0.1795], ["C", 0.1667, 0.3333, 0.1795], ["C", 0.3333, 0.6667, 0.1795], ["C", 0.3333, 0.1667, 0.1795], ["C", 0.5, 0.5, 0.1795], ["C", 0.6667, 0.8333, 0.1795], ["C", 0.5, 1.0, 0.1795], ["C", 0.6667, 0.3333, 0.1795], ["C", 0.8333, 0.6667, 0.1795], ["C", 0.8333, 0.1667, 0.1795], ["Si", 1.0, 0.5, 0.2211], ["Si", 0.1667, 0.8333, 0.2211], ["Si", 0.0, 0.0, 0.2211], ["Si", 0.1667, 0.3333, 0.2211], ["Si", 0.3333, 0.6667, 0.2211], ["Si", 0.3333, 0.1667, 0.2211], ["Si", 0.5, 0.5, 0.2211], ["Si", 0.6667, 0.8333, 0.2211], ["Si", 0.5, 1.0, 0.2211], ["Si", 0.6667, 0.3333, 0.2211], ["Si", 0.8333, 0.6667, 0.2211], ["Si", 0.8333, 0.1667, 0.2211], ["C", 0.1667, 0.6667, 0.235], ["C", 0.3333, 0.0, 0.235], ["C", 0.1667, 0.1667, 0.235], ["C", 0.3333, 0.5, 0.235], ["C", 0.5, 0.8333, 0.235], ["C", 0.5, 0.3333, 0.235], ["C", 0.6667, 0.6667, 0.235], ["C", 0.8333, 0.0, 0.235], ["C", 0.6667, 0.1667, 0.235], ["C", 0.8333, 0.5, 0.235], ["C", 0.0, 0.8333, 0.235], ["C", 0.0, 0.3333, 0.235], ["H", 0.1667, 0.6667, 0.2585], ["H", 0.3333, 0.0, 0.2585], ["H", 0.1667, 0.1667, 0.2585], ["H", 0.3333, 0.5, 0.2585], ["H", 0.5, 0.8333, 0.2585], ["H", 0.5, 0.3333, 0.2585], ["H", 0.6667, 0.6667, 0.2585], ["H", 0.8333, 0.0, 0.2585], ["H", 0.6667, 0.1667, 0.2585], ["H", 0.8333, 0.5, 0.2585], ["H", 0.0, 0.8333, 0.2585], ["H", 0.0, 0.3333, 0.2585], ["Ga", 0.6903, 0.4527, 0.8352], ["Sn", 0.8811, 0.2715, 0.8291], ["O", 0.631, 0.0977, 0.6774], ["O", 0.1706, 0.5096, 0.6828], ["Ga", 0.6407, 0.7977, 0.9264], ["Sn", 0.1291, 0.1727, 0.7183], ["O", 0.6711, 0.4457, 0.7004], ["O", 0.233, 0.3631, 0.8531], ["O", 0.3682, 0.113, 0.8602], ["Sn", 0.9302, 0.2053, 0.7686], ["O", 0.6546, 0.6388, 0.9133], ["Sn", 0.1633, 0.4738, 0.8843], ["O", 0.57, 0.9928, 0.8641], ["O", 0.8752, 0.1551, 0.862], ["O", 0.1479, 0.6585, 0.9137], ["O", 0.1283, 0.3305, 0.7467], ["O", 0.9437, 0.3905, 0.7892], ["O", 0.3413, 0.6696, 0.9642], ["Sn", 0.1805, 0.6912, 0.6653], ["O", 0.5955, 0.4893, 0.8044], ["Ga", 0.7689, 0.3906, 0.7301], ["O", 0.5889, 0.8525, 0.7656], ["O", 0.0127, 0.3329, 0.91], ["O", 0.9743, 0.1824, 0.6925], ["O", 0.3375, 0.5314, 0.7966], ["O", 0.4872, 0.8312, 0.8183], ["O", 0.9206, 0.5632, 0.7429], ["O", 0.3249, 0.6682, 0.6375], ["O", 0.9989, 0.9913, 0.6389], ["Ga", 0.7366, 0.0777, 0.8892], ["O", 0.1754, 0.3519, 0.6381], ["O", 0.4365, 0.0453, 0.8016], ["O", 0.8344, 0.6639, 0.6389], ["O", 0.8699, 0.6146, 0.8362], ["O", 0.3333, 0.4686, 0.9071], ["Ga", 0.4658, 0.7892, 0.8612], ["O", 0.6651, 0.3292, 0.9636], ["O", 0.0268, 0.216, 0.8081], ["O", 0.5103, 0.6418, 0.857], ["O", 0.3505, 0.9835, 0.9145], ["Sn", 0.8737, 0.3469, 0.9365], ["O", 0.0631, 0.0266, 0.8556], ["O", 0.7988, 0.2321, 0.7388], ["Ga", 0.1107, 0.6575, 0.8408], ["O", 0.9367, 0.0426, 0.7452], ["O", 0.3594, 0.1646, 0.6383], ["Sn", 0.7528, 0.843, 0.7318], ["O", 0.1742, 0.3299, 0.9639], ["O", 0.297, 0.1838, 0.7438], ["O", 0.9989, 0.9989, 0.9637], ["O", 0.0154, 0.85, 0.9097], ["Sn", 0.3132, 0.318, 0.9378], ["Ga", 0.5077, 0.0999, 0.8406], ["Ga", 0.5096, 0.5223, 0.8879], ["O", 0.9986, 0.5072, 0.9646], ["O", 0.9983, 0.6751, 0.6833], ["Ga", 0.4658, 0.3324, 0.7184], ["O", 0.7891, 0.8453, 0.8212], ["O", 0.4899, 0.4969, 0.6385], ["O", 0.1617, 0.8133, 0.9621], ["O", 0.3207, 0.9513, 0.7525], ["Sn", 0.8063, 0.4992, 0.6665], ["O", 0.8619, 0.3647, 0.6878], ["O", 0.3091, 0.3357, 0.6953], ["Ga", 0.1473, 0.1887, 0.8319], ["O", 0.1723, 0.14, 0.9118], ["O", 0.8014, 0.9627, 0.9094], ["Sn", 0.2046, 0.9932, 0.8858], ["O", 0.6573, 0.8489, 0.6386], ["O", 0.6893, 0.2793, 0.8354], ["O", 0.1336, 0.9932, 0.7], ["O", 0.4658, 0.4947, 0.7415], ["O", 0.6648, 0.3336, 0.6389], ["O", 0.0153, 0.4619, 0.851], ["Sn", 0.0038, 0.3339, 0.6622], ["Ga", 0.308, 0.4922, 0.7579], ["O", 0.8338, 0.6599, 0.963], ["Sn", 0.4164, 0.4632, 0.8269], ["Ga", 0.3053, 0.9887, 0.7127], ["Sn", 0.3537, 0.5032, 0.6672], ["O", 0.3469, 0.1705, 0.9636], ["O", 0.4744, 0.9801, 0.6366], ["Ga", 0.9827, 0.9997, 0.925], ["O", 0.9984, 0.5047, 0.6376], ["O", 0.5339, 0.4174, 0.8584], ["Ga", 0.6752, 0.9036, 0.8032], ["O", 0.1122, 0.8193, 0.8552], ["O", 0.476, 0.6848, 0.6883], ["Sn", 0.3276, 0.7995, 0.9355], ["O", 0.2661, 0.649, 0.7537], ["O", 0.4885, 0.9929, 0.9628], ["O", 0.1672, 0.7218, 0.8014], ["O", 0.6653, 0.831, 0.9644], ["Sn", 0.5456, 0.8798, 0.6706], ["O", 0.445, 0.1656, 0.6979], ["O", 0.7594, 0.1039, 0.7979], ["Sn", 0.5078, 0.1598, 0.9362], ["Ga", 0.6232, 0.5283, 0.7651], ["Sn", 0.3952, 0.8449, 0.7797], ["Ga", 0.7803, 0.1443, 0.703], ["Sn", 0.9287, 0.8208, 0.843], ["O", 0.8529, 0.1843, 0.6371], ["Ga", 0.3541, 0.1311, 0.7787], ["O", 0.6778, 0.944, 0.7083], ["O", 0.3071, 0.2331, 0.8074], ["O", 0.1506, 0.8263, 0.6379], ["Sn", 0.9834, 0.8529, 0.6691], ["O", 0.5993, 0.3484, 0.7518], ["O", 0.4861, 0.8002, 0.9082], ["Ga", 0.5041, 0.1537, 0.6592], ["O", 0.3325, 0.8562, 0.6891], ["O", 0.5019, 0.336, 0.9186], ["O", 0.6892, 0.189, 0.914], ["O", 0.8383, 0.184, 0.9635], ["Ga", 0.6752, 0.5089, 0.9401], ["O", 0.8211, 0.7954, 0.6954], ["O", 0.7622, 0.714, 0.7602], ["O", 0.836, 0.5067, 0.9197], ["Ga", 0.0008, 0.6833, 0.9344], ["O", 0.2681, 0.6664, 0.8616], ["O", 0.5029, 0.4854, 0.9635], ["Sn", 0.0658, 0.5798, 0.7696]]}, "definitions": "The barrier for holes is the channel's valence edge less the insulator's, and that for electrons is the insulator's conduction edge less the channel's. By our own rule, the glass's valence edge passes over one filled level for every 20 anions, which in oxides usually puts it 0.2 to 0.7 eV under the highest, and with nitrogen can put it further. Its conduction edge passes over up to as many empty levels that are spread over fewer than ten atoms.", "run_times": ["r²SCAN and HSE06 on the channel's crystal (8 atoms): 8 s on 16 vCPUs (Intel Xeon).", "melt, quench and vibrations of the glass with PET-MAD, 6 runs (121 atoms): 1,995 to 3,324 s each on 4 vCPUs (AMD EPYC).", "r²SCAN relaxation of the glass in the DFT code, 6 runs (121 atoms): 168 to 764 s each on 16 vCPUs (AMD EPYC, Intel Xeon).", "levels of the glass in the DFT code, once with HSE06 and twice with dielectric-dependent PBE0, 6 runs (121 atoms): 390 to 684 s each on 16 vCPUs (AMD EPYC, Intel Xeon).", "melt and quench of the insulator on the channel with PET-MAD, 10 runs (290 atoms): 951 to 1,818 s each on 16 vCPUs (AMD EPYC, Intel Xeon).", "r²SCAN relaxation of the stack in the DFT code, 10 runs (386 atoms): 301 to 1,641 s each on 16 vCPUs (AMD EPYC, Intel Xeon)."]}